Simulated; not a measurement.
{"formula": "Dy4B6O15", "space_group": "C2/c", "property": "phonon spectrum", "method": {"name": "harmonic phonons by finite displacements in r²SCAN", "program": "Our DFT code for the forces and phonopy 4.13 for the interpolation, with our own scripts for the force constants and sums", "known_error": "In our tests of r²SCAN on insulators without moments, the highest optical frequency at Γ, without any longitudinal shift, was typically 1.3% from the measured one (91 crystals) and the entropy at 298 K 1.2% (62), with nine in ten within about 6 and 4%, but one soft polar mode was 30% too low."}, "notes": ["The force constants are from frozen waves at 6 distinct wavevectors, on a superlattice that is at least 8 Å across.", "The LO–TO splitting is from Born charges and ε∞ found by perturbation theory in our DFT code with r²SCAN.", "The optical frequencies at Γ are without the shift of the longitudinal modes.", "On a superlattice under 10 Å across the displacements may be off by 5% or more, since it has few of the long waves on which they rest.", "The sums over the modes are given whether or not the crystal survives to each temperature, and leave out anharmonicity and thermal expansion.", "The sums also lack the part of the 4f electrons that are held in the core.", "An instability between the calculated wavevectors could be missed, as could a weak one to a uniform strain.", "The Debye temperature is that of a Debye spectrum with the same mean frequency, and can lie far from the usual one, which rests on the sound waves.", "The dispersion's lines are in the reciprocal axes of the conventional cell, and run from Γ up to the wave that doubles the primitive cell. A point with * is interpolated, which is least sure for the lowest branches, and can make a real mode imaginary. At ζ = 0 the longitudinal modes have their shift for that direction. On a superlattice under 10 Å across, a low mode with * can be off by half or more, as one was in our test of HfVGe. Only the lowest and the highest modes are listed, and … stands for the rest.", "Wavevectors q are in the reciprocal axes of the conventional cell.", "Our tests of these vibrations against measurement had no crystal with a partly filled 4f shell in the core.", "The remaining notes are on the crystal's structure and ground state.", "The measured crystal that matches it was made under high pressure, and may be only metastable at normal pressure.", "Dy is calculated as trivalent, with its 4f electrons held in the core, so their moment and levels are left out. Its PAW file is pslibrary's, regenerated with an added f projector that was set by agreement with VASP.", "The gap in r²SCAN is usually too narrow, but the 4f levels that are left out, above all Pr's and Tb's, can really lie inside a wide gap, and make the real one narrower still."], "structure": {"cell": {"a": 11.663, "b": 4.363, "c": 18.766, "beta": 96.63}, "sites": [["Dy", "8f", 0.1335, 0.203, 0.0991], ["Dy", "8f", 0.137, 0.2127, 0.3039], ["B", "8f", 0.0676, 0.2712, 0.6945], ["B", "8f", 0.0968, 0.2948, 0.9126], ["B", "8f", 0.1693, 0.1906, 0.4745], ["O", "4e", 0, 0.8678, 0.25], ["O", "8f", 0.0139, 0.1757, 0.6213], ["O", "8f", 0.0647, 0.4025, 0.197], ["O", "8f", 0.0846, 0.3729, 0.4302], ["O", "8f", 0.1282, 0.121, 0.9788], ["O", "8f", 0.1809, 0.1319, 0.7037], ["O", "8f", 0.1797, 0.2623, 0.8611], ["O", "8f", 0.2095, 0.2957, 0.5496]], "relaxed_in": "r²SCAN", "starting_structure": "a measured one from the Crystallography Open Database"}, "values": {"has_imaginary_modes": false, "highest_frequency_cm-1": 1208, "optical_frequencies_at_gamma_cm-1": [54, 58, 72, 73, 89, 94, 100, 106, 113, 114, 116, 116, 117, 118, 124, 125, 136, 142, 148, 151, 153, 166, 169, 174, 185, 194, 195, 208, 215, 223, 235, 240, 240, 246, 258, 263, 270, 274, 282, 284, 303, 305, 307, 312, 316, 329, 333, 340, 344, 367, 368, 387, 392, 398, 400, 401, 405, 415, 420, 423, 435, 438, 452, 459, 462, 468, 471, 484, 495, 498, 519, 520, 530, 532, 551, 556, 558, 578, 583, 594, 596, 599, 605, 609, 614, 623, 629, 634, 653, 662, 675, 696, 698, 708, 712, 736, 740, 752, 754, 771, 774, 777, 787, 802, 807, 809, 813, 815, 823, 834, 855, 864, 875, 884, 884, 891, 895, 902, 905, 907, 915, 935, 952, 956, 964, 980, 983, 1000, 1001, 1007, 1015, 1016, 1027, 1034, 1036, 1037, 1045, 1059, 1067, 1074, 1078, 1088, 1089, 1123, 1124, 1125, 1203], "highest_longitudinal_frequency_at_gamma_cm-1": 1208, "frequencies_at_zone_boundary_cm-1": {"q = (0, 0, 1/2)": [32, 32, 33, 33, 54, 54, 86, 86, 89, 89, 114, 114, 116, 116, 117, 117, 121, 121, 137, 137, 141, 141, 157, 157, 161, 161, 181, 181, 206, 206, 216, 216, 235, 235, 242, 242, 258, 258, 265, 265, 284, 284, 292, 292, 306, 306, 318, 318, 334, 334, 342, 342, 367, 367, 392, 392, 399, 399, 403, 403, 411, 411, 438, 438, 447, 447, 458, 458, 470, 470, 489, 489, 509, 509, 522, 522, 543, 543, 562, 562, 581, 581, 587, 587, 603, 603, 621, 621, 624, 624, 640, 640, 671, 671, 703, 703, 705, 705, 744, 744, 759, 759, 775, 775, 786, 786, 803, 803, 813, 813, 821, 821, 859, 859, 878, 878, 884, 884, 894, 894, 902, 902, 915, 915, 944, 944, 961, 961, 982, 982, 1000, 1000, 1015, 1015, 1026, 1026, 1035, 1035, 1045, 1045, 1063, 1063, 1077, 1077, 1089, 1089, 1124, 1124, 1203, 1203], "q = (1, 0, 0)": [62, 77, 80, 88, 91, 91, 92, 95, 97, 102, 103, 106, 106, 115, 116, 119, 120, 127, 132, 143, 150, 158, 166, 167, 168, 173, 177, 188, 194, 199, 210, 212, 217, 224, 229, 235, 241, 249, 253, 261, 262, 265, 271, 282, 293, 303, 312, 320, 332, 339, 348, 350, 368, 369, 384, 390, 392, 392, 407, 411, 412, 418, 433, 438, 439, 453, 467, 473, 477, 483, 488, 501, 508, 514, 518, 526, 529, 552, 561, 574, 580, 585, 589, 600, 604, 607, 615, 617, 624, 627, 636, 651, 662, 673, 689, 696, 696, 705, 727, 740, 746, 756, 757, 771, 774, 776, 790, 802, 803, 811, 826, 834, 841, 846, 868, 868, 875, 881, 888, 896, 902, 903, 916, 933, 947, 948, 957, 974, 978, 979, 1007, 1010, 1021, 1024, 1024, 1028, 1035, 1041, 1057, 1060, 1061, 1071, 1084, 1094, 1105, 1112, 1126, 1147, 1167, 1174], "q = (1, 0, 1/2)": [70, 70, 87, 87, 90, 90, 92, 92, 102, 102, 104, 104, 111, 111, 115, 115, 123, 123, 134, 134, 155, 155, 163, 163, 177, 177, 185, 185, 194, 194, 209, 209, 224, 224, 228, 228, 247, 247, 259, 259, 266, 266, 270, 270, 301, 301, 315, 315, 336, 336, 350, 350, 368, 368, 385, 385, 395, 395, 404, 404, 416, 416, 438, 438, 445, 445, 473, 473, 476, 476, 497, 497, 511, 511, 518, 518, 542, 542, 568, 568, 586, 586, 591, 591, 605, 605, 620, 620, 625, 625, 640, 640, 669, 669, 692, 692, 702, 702, 733, 733, 750, 750, 763, 763, 778, 778, 795, 795, 806, 806, 833, 833, 841, 841, 868, 868, 877, 877, 894, 894, 903, 903, 921, 921, 950, 950, 966, 966, 979, 979, 1011, 1011, 1017, 1017, 1029, 1029, 1039, 1039, 1058, 1058, 1067, 1067, 1086, 1086, 1112, 1112, 1134, 1134, 1172, 1172], "q = (1/2, 1/2, 1/2)": [81, 87, 90, 91, 92, 98, 99, 101, 102, 103, 108, 109, 119, 120, 128, 129, 130, 135, 135, 136, 149, 149, 156, 161, 179, 196, 198, 204, 205, 211, 211, 216, 229, 234, 235, 242, 246, 255, 266, 266, 286, 288, 291, 304, 308, 318, 324, 328, 331, 352, 354, 364, 385, 391, 393, 402, 403, 411, 411, 417, 433, 436, 438, 442, 451, 453, 458, 463, 467, 471, 489, 492, 498, 507, 538, 539, 540, 543, 559, 565, 568, 576, 587, 590, 598, 605, 610, 618, 626, 630, 644, 652, 663, 667, 669, 673, 678, 683, 685, 693, 700, 704, 730, 735, 746, 750, 774, 776, 777, 778, 809, 811, 830, 834, 843, 846, 875, 880, 895, 898, 904, 910, 912, 920, 943, 950, 972, 986, 993, 993, 999, 1016, 1032, 1033, 1040, 1043, 1046, 1056, 1068, 1076, 1087, 1095, 1120, 1124, 1126, 1132, 1152, 1159, 1188, 1193], "q = (1/2, 1/2, 0)": [83, 86, 90, 91, 93, 97, 100, 100, 103, 103, 107, 112, 119, 120, 128, 128, 132, 133, 136, 137, 148, 150, 156, 161, 182, 190, 200, 204, 205, 210, 212, 222, 224, 230, 236, 244, 248, 256, 264, 266, 285, 286, 298, 298, 309, 317, 320, 326, 341, 347, 357, 359, 387, 388, 393, 397, 408, 411, 416, 417, 432, 435, 440, 441, 447, 454, 459, 460, 470, 471, 488, 492, 499, 507, 538, 539, 540, 541, 561, 564, 570, 576, 585, 588, 602, 604, 610, 617, 629, 629, 644, 650, 664, 666, 671, 675, 675, 680, 690, 691, 700, 705, 730, 736, 743, 751, 774, 775, 776, 780, 809, 811, 832, 832, 844, 846, 875, 880, 894, 900, 905, 907, 916, 918, 945, 947, 973, 985, 990, 995, 1002, 1015, 1032, 1033, 1040, 1043, 1047, 1057, 1068, 1076, 1087, 1094, 1121, 1124, 1128, 1129, 1156, 1156, 1190, 1192]}, "dispersion_cm-1": {"(ζ, 0, 0)": {"ζ = 0": [0, 0, 0, 54, 58, 72, 73, 89, 94, 100, 106, 113, 115, 116, 116, 117, 124, "…", 1114, 1123, 1124, 1156, 1203], "ζ = 1/2*": [43, 54, 67, 68, 80, 81, 90, 94, 94, 100, 104, 105, 113, 113, 116, "…", 1114, 1120, 1133, 1166, 1180], "ζ = 1": [62, 77, 80, 88, 91, 91, 92, 95, 97, 102, 103, 106, 106, 115, 116, "…", 1112, 1126, 1147, 1167, 1174]}, "(0, ζ, 0)": {"ζ = 0": [0, 0, 0, 54, 58, 72, 73, 89, 94, 100, 106, 113, 114, 116, 117, 117, 118, "…", 1123, 1124, 1125, 1197, 1208], "ζ = 1/2*": [82, 83, 90, 95, 95, 97, 98, 99, 103, 109, 113, 115, 119, 119, 123, "…", 1132, 1150, 1164, 1186, 1191], "ζ = 1": [62, 77, 80, 88, 91, 91, 92, 95, 97, 102, 103, 106, 106, 115, 116, "…", 1112, 1126, 1147, 1167, 1174]}, "(0, 0, ζ)": {"ζ = 0": [0, 0, 0, 54, 58, 72, 73, 89, 94, 100, 106, 113, 114, 116, 116, 117, 118, "…", 1089, 1123, 1124, 1203, 1203], "ζ = 1/4*": [16, 17, 27, 46, 50, 72, 78, 86, 91, 93, 112, 114, 114, 115, 117, "…", 1089, 1123, 1124, 1203, 1203], "ζ = 1/2": [32, 32, 33, 33, 54, 54, 86, 86, 89, 89, 114, 114, 116, 116, 117, 117, 121, 121, 137, 137, 141, 141, 157, 157, 161, 161, 181, 181, 206, 206, "…", 1063, 1063, 1077, 1077, 1089, 1089, 1124, 1124, 1203, 1203]}}, "density_of_states": {"bin_width_cm-1": 100, "percent_of_modes": [6, 13, 11, 8, 10, 8, 9, 8, 7, 7, 9, 5, 0]}, "mean_frequency_cm-1": 554, "mean_frequency_by_element_cm-1": {"Dy": 134, "B": 845, "O": 549}, "debye_temperature_of_the_mean_frequency_K": 1062, "widest_gap_cm-1": 0, "zero_point_energy_meV_per_atom": 103.0, "vibrational_free_energy_meV_per_atom": {"50 K": 103, "100 K": 102, "200 K": 96, "298 K": 84, "600 K": 21, "1000 K": -113}, "vibrational_entropy_J_per_K_mol_atoms": {"50 K": 0.9, "100 K": 3.3, "200 K": 8.6, "298 K": 13.6, "600 K": 26.2, "1000 K": 37.6}, "isochoric_heat_capacity_J_per_K_mol_atoms": {"50 K": 2.0, "100 K": 5.2, "200 K": 10.5, "298 K": 14.6, "600 K": 20.9, "1000 K": 23.3}, "isochoric_specific_heat_at_298_K_J_per_g_K": 0.383, "mean_on_site_force_constant_N_per_m": {"Dy": 232, "B": 503, "O": 348}, "rms_displacement_along_one_axis_at_298_K_Å": {"Dy": 0.063, "B": 0.063, "O": 0.071}, "rms_displacement_along_one_axis_at_0_K_Å": {"Dy": 0.03, "B": 0.049, "O": 0.051}, "rms_displacement_by_axis_at_298_K_Å": {"Dy": {"a": 0.062, "b": 0.065, "c": 0.063}, "B": {"a": 0.065, "b": 0.061, "c": 0.064}, "O": {"a": 0.073, "b": 0.07, "c": 0.071}}}, "ground_state": {"method": "r²SCAN", "program": "our DFT code", "energy_above_hull_meV_per_atom": 30, "magnetic_order_without_4f_moments": "none"}, "notes_on_the_results": {"notes": ["The zone's boundary is listed only where a wave doubles the cell. The softest mode there has 71% of its kinetic energy on Dy and 23% on O, and moves the atoms mostly along a.", "The spectrum has no gap wider than 6 cm⁻¹."]}, "run_times": {"this_property": ["Our DFT code, r²SCAN single point, 341 runs: from 15 s (50 atoms, 40 k-points) to 2.1 min (100 atoms, 20 k-points) on 16 vCPUs, summing to 4.5 h.", "Our DFT code, r²SCAN DFPT permittivity and Born charges with their ground state (50 atoms, 24 k-points): 3.5 min on 16 vCPUs (Intel Xeon).", "phonopy, phonon spectrum and thermal properties from given force constants (50 atoms): 96 s on 4 vCPUs (Intel Xeon).", "phonopy, phonon density of states from given force constants (50 atoms): 35 s on 4 vCPUs (Intel Xeon).", "phonopy, phonon dispersion from given force constants (50 atoms): 3 s on 4 vCPUs (Intel Xeon).", "Together these used 73 vCPU-hours."]}}